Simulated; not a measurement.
{"formula": "K3Cd2F7", "space_group": "I4/mmm", "property": "band gap", "method": {"name": "HSE06, without phonons or spin–orbit coupling, but for the values that name the coupling", "program": "dft"}, "notes": ["Coordinates of k are in the reciprocal axes of the conventional cell."], "values": {"band_gap_eV": 5.56, "gap_type": "indirect", "valence_top_at": "zone-boundary point k = (0.5, 0.5, 0)", "conduction_bottom_at": "Γ", "least_direct_gap_eV": 6.75, "least_direct_gap_at": "Γ", "band_gap_with_spin_orbit_eV": 5.55}, "structure": {"cell": {"a": 4.385, "c": 21.882}, "sites": [["K", "2a", 0, 0, 0], ["K", "4e", 0, 0, 0.184], ["Cd", "4e", 0, 0, 0.3992], ["F", "2b", 0, 0, 0.5], ["F", "4e", 0, 0, 0.2995], ["F", "8g", 0, 0.5, 0.0975]], "relaxed_in": "r²SCAN", "starting_structure": "a calculated one, made by putting other elements into a structure from the Materials Project or the Crystallography Open Database and relaxing it with the learned potential PET-OMat"}, "ground_state": {"method": "r²SCAN", "program": "dft", "energy_above_hull_meV_per_atom": 21, "band_gap_eV": 4.28, "magnetic_order": "none"}, "notes_on_the_results": {"notes": ["The gap with spin–orbit coupling is HSE06's, less the 0.01 eV that the coupling takes from the gap in r²SCAN on this structure."], "on_the_method": {"known_error": "In our tests on ten ionic halides to which it gave 4 to 6 eV, HSE06 was 1.1 to 2.6 eV narrower than the measured band gap."}}, "run_times": {"this_property": ["HSE06 single point with band energies (12 atoms, 25 k-points, bands at 4 k-points): 12 s on 16 vCPUs (Intel Xeon Platinum 8488C).", "r²SCAN+SOC single point with band energies (12 atoms, 64 k-points, with a search for the band edges over many further k-points): 13 s on 16 vCPUs (Intel Xeon).", "Together these used 6.7 vCPU-minutes.", "Of these, the runs added for a study of the band edges with spin–orbit coupling (methods run: r²SCAN+SOC) used 3.5 vCPU-minutes.", "A calculation may also rest on runs that weren't added for it."]}}